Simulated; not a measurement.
{"formula": "CuMnFeTe4", "space_group": "P4_122", "property": "orbital make-up of the electronic states", "method": {"name": "r²SCAN, with Löwdin's projections of the states", "program": "our DFT code", "known_error": "In our tests on 61 crystals, our DFT code and VASP agreed within 0.05 eV on a centre and 1 point on a share nine times in ten, but another choice of orbitals often changes a share by 10 to 60% of itself, and typically moves a centre by 0.1 eV, or by 0.3 for an early metal's d and 0.7 for a metal's p."}, "notes": ["Our DFT code projects the states on free atoms' orbitals, made orthogonal by Löwdin's method, and our own script averages over energy, so counts and shares are approximate.", "A shell's centre is the mean energy of the middle 80% of its filled states, over all its element's atoms, and its marks are the means around their 10% and 90% points. Its count includes its share of the bonds, so a formally empty shell has one too.", "Energies are from the Fermi level, and states are counted down to −12 eV, or −17 for Te 5s and Te 5p. A shell may have gaps between its marks, so its centre is a mean and needn't be a level. Weight in a distant band can pull a mark far out, and the centre too.", "Densities of states are of both spins, and are converged to about 5%, except beside narrow peaks and in dips. Those at the Fermi level are averaged over about 0.1 eV, so beside a steep edge they take in its tail.", "The rest of the states lies in shells that aren't named, such as most elements' outer s, or in no orbital, as between the atoms. Most metals' empty p shells aren't projected on, so their neighbours' counts and shares take in part of that weight.", "These states are calculated without spin–orbit coupling, which would split Te 5p.", "The remaining notes are on the crystal's structure and ground state.", "r²SCAN can give a metal moments that are too large, or that the real one lacks, and can choose the wrong order."], "values": {"filled_shells": {"Cu 3d": {"electrons_per_atom": 9.8, "centre_eV": -2.78, "lower_mark_eV": -3.9, "upper_mark_eV": -1.6}, "Mn 3d": {"electrons_per_atom": 5.5, "centre_eV": -3.48, "lower_mark_eV": -4.6, "upper_mark_eV": -1.7}, "Fe 3d": {"electrons_per_atom": 6.6, "centre_eV": -2.95, "lower_mark_eV": -4.5, "upper_mark_eV": -0.5}, "Te 5s": {"electrons_per_atom": 1.9, "centre_eV": -11.5, "lower_mark_eV": -12.4, "upper_mark_eV": -8.5}, "Te 5p": {"electrons_per_atom": 4.5, "centre_eV": -3.13, "lower_mark_eV": -5.3, "upper_mark_eV": -0.9}}, "states_at_the_fermi_level_per_eV_per_atom": 0.45, "mean_states_per_eV_per_atom_in_ranges_from_the_fermi_level": {"−1.5 to 0 eV": 0.59, "−0.3 to 0 eV": 0.63, "0 to 0.3 eV": 0.4, "0 to 1.5 eV": 0.55}, "shares_at_the_fermi_level_percent": {"Te 5p": 63, "Fe 3d": 16, "Mn 3d": 8, "Cu 3d": 6, "Te 5s": 2, "the rest": 5}, "states_at_the_fermi_level_per_eV_per_atom_of_its_element": {"Cu 3d": 0.19, "Mn 3d": 0.25, "Fe 3d": 0.5, "Te 5s": 0.013, "Te 5p": 0.49}}, "structure": {"cell": {"a": 7.904, "c": 11.179}, "sites": [["Cu", "4c", 0.2531, 0.2531, 0.375], ["Mn", "4a", 0, 0.2503, 0], ["Fe", "4b", 0.5, 0.2511, 0], ["Te", "8d", 0.0128, 0.255, 0.7535], ["Te", "8d", 0.255, 0.4879, 0.9908]], "relaxed_in": "r²SCAN", "starting_structure": "a calculated one from the Open Quantum Materials Database"}, "ground_state": {"method": "r²SCAN", "program": "our DFT code", "energy_above_hull_meV_per_atom": 54, "magnetic_order": "ferromagnetic"}, "notes_on_the_results": {"notes": ["Within 1.5 eV of the Fermi level the density of states, per eV and atom and averaged over about 0.1 eV, is highest (0.94) at −1.40 eV. Within 1.5 eV of the Fermi level it is lowest (0.33) at −0.95 eV."]}, "run_times": {"this_property": ["Our DFT code, r²SCAN single point with density of states (28 atoms, 100 k-points, 486-point k-mesh for the density of states, spin-polarised): 8.0 min on 16 vCPUs (AMD EPYC)."]}}